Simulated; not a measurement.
{"subject": "A step of wet etching: the Si–O bond of Si(OH)₂–O in the ring Si(OH)₂O(Si(OH)₂O)₃, attacked in water by HF₂⁻, with 3 further water molecules", "context": "The cluster is a free molecule that stands for one site of SiO₂, with no lattice to hold it. The etchant is met in buffered and dilute HF. Clusters and etchants are crossed systematically, so this needn't be a workable etch, and one step's rate isn't a film's etch rate.", "cluster_smiles": "O[Si]1(O)O[Si](O)(O)O[Si:1](O)(O)[O:2][Si](O)(O)O1", "etchant_smiles": "[F-:3].F", "numbered_atoms": "1 is the centre, 2 leaves it, and 3 or an atom like it attacks. Protons on N, O, S and halogens are free to move, so the names are of the starting forms.", "total_charge": -1, "method": {"search": "A learned potential (OrbMol-v2), with a correction for the solvent that we fitted to DFT, searched at random for the complexes, intermediates and saddles, with protons passing directly or by way of the other molecules. It kept only paths on which the named etchant breaks the named bond, though a water may bind the centre too, and which leave the cluster's other bonds whole. So an attack by another of the molecules, on another bond or on a capping group may be faster. Most of that search ran on a quicker network that we taught to copy the potential, which then refined the lowest. All structures are closed shells, so no path by way of radicals, or of the solid's own electrons and holes, was searched.", "structures_and_vibrations": "B3LYP-D4 in PySCF, in a C-PCM continuum of water with SMD's radii (but at least 2 Å for metals), then converged the lowest candidates, followed each saddle downhill to both its ends by relaxations in short steps, and gave the vibrations, by differences of its forces. Its basis is def2-SVP on H to F, and def2-TZVP on heavier atoms without the main groups' f functions, with diffuse functions on N, chalcogens and halogens. Every structure, vibration and energy here is from DFT or beyond. ", "energies": "Final energies are single points by PySCF, in the def2-TZVPD basis with density fitting, in SMD's continuum of water at 25 °C, with SMD18's radii for Br and I and at least 2 Å for each metal. Elements past Kr have def2's scalar-relativistic core potentials, and there is no other relativity, no spin–orbit coupling and no counterpoise correction. The second continuum is C-PCM, with 1.2 times the van der Waals radii (1.32 Å for H, and at least 2.4 Å for metals) and no surface tensions. The values in a vacuum are on the same structures. There most ions with two or more negative charges don't bind their last electrons, which only the basis holds in. CCSD(T) is a composite estimate of its basis limit in a vacuum, with ωB97M-V's solvation energy added: Hartree–Fock in quadruple zeta, MP2's correlation extrapolated from triple and quadruple zeta (both by PySCF), and Psi4's DLPNO-CCSD(T) less its local MP2 in triple zeta, with its normal cut-offs, but for a tight one on pairs and looser ones on triples. The bases are jun-cc-pV(n+d)Z for H, B to F and Al to Cl, cc-pwCVnZ for the d block, and aug-cc-pwCVnZ less its highest diffuse shell for the heavier p block, with core potentials from Cu on. The d block's outer cores and the heavier p block's d shells are correlated, and other cores are frozen. On 14 small reactions of ours, the local approximation was 0.014 eV (0.6% of their mean size) from canonical CCSD(T) on average, and at most 0.04 eV (3%), and bound every complex a little too weakly.", "charges_and_bond_orders": "Charges, Wiberg's bond orders (both in intrinsic atomic orbitals) and frontier levels are ωB97M-V's in SMD. Atoms are numbered by their lines in that point's own structure, and angles are in degrees.", "free_energies": "A free energy adds to each method's energy the zero-point and thermal terms of a rigid rotor and harmonic oscillator, with Grimme's free-rotor entropy for soft modes, at 1 mol/L. Each state is the lowest arrangement that was found for it, with no symmetry number or entropy of conformers, so values are for one bond. Changes of conformer and of hydrogen bonds, the moves of protons away from an intermediate's centre or within the reactants' and products' complexes, and a metal's uptake of water are all taken to be fast.", "barriers_and_rates": "The barrier is the largest rise in free energy along the path, from the separate reactants, their complex, or any intermediate that is reached before that rise's top. B3LYP-D4, with estimated thermal terms, judges which minima off the path are so reached. But where such a minimum seemed deep enough to raise the barrier, and its way in lay within about 30 kJ/mol of that top, ωB97M-V at 25 °C settles it for all methods. Every method's barrier is along the path that is lowest by ωB97M-V, which needn't be its own lowest. Rates are Eyring's, with no tunnelling or recrossing. The continuum is that of pure water at 25 °C at every temperature, which is a rough stand-in for a hot or concentrated bath, and its own entropy is counted in the energy. Bringing molecules together costs a gas's entropy here, so a barrier from the separate reactants probably grows too fast with temperature, by roughly 15 kJ/mol in 100 K, and these rates give no reliable activation energy."}, "known_errors": "These calculations missed their check against measurements, in every method. On 31 measured rates of molecules in water, ωB97M-V's barriers are 13 kJ/mol (17%) off on average, which is over a hundredfold in rate. It orders 49 of 53 clearly different pairs of molecules' rates rightly, but its differences are about as far off as the measured ones are large. Against 19 etch rates of Si, Ge and their compounds, each taken as one site's barrier, it's 27 kJ/mol (30%) off, and orders only 16 of 21 clear pairs rightly, so it doesn't predict selectivities. Its 22 activation energies are 30 kJ/mol (51%) too low on average. No molecule tested an oxidation, fluoride's attack on Si, or any bond of Si or Ge but Si–O, and nothing tested HfO₂, ZrO₂, a low-k film or any III–V compound but AlN. For Si–O bonds, ωB97M-V's barriers are 13 kJ/mol (19%) too high on average for four methylsiloxanes with H₃O⁺ and OH⁻, but 30 (30%) too low against six etch rates of silica. In our own tests, three new searches in place of the one, with an earlier and less thorough way of following them up, moved 102 barriers by 4 kJ/mol (6%) on average, 13 of them by over 10, and by at most 26. Converging and vibrating the structures again in a triple-zeta basis on every atom moved 21 smaller cases' barriers by 1.2 kJ/mol (1.4%) on average, and by at most 4. The forces leave out the grid's response. Adding it, on a finer grid, moved 34 structures' free energies by 0.3 kJ/mol on average (0.4% of a typical barrier), and by at most 3.", "separate_reactants": {"about": "The zero of every level is the cluster alone at 1 mol/L, and the etchant together with its waters at 1 mol/L, each in the continuum. The etchant's waters are arranged as in a further search, for forms with fewer hydrogen bonds, whose softer vibrations lower the free energy. ", "cluster": {"centre": "Si9", "centre's_charge": 1.97, "centre's_neighbours": [{"atoms": "Si9–O12", "group": "O(Si), which leaves", "length_ang": 1.638, "bond_order": 0.69, "charge": -1.02, "hydrogen_bonds_accepted": 0}, {"atoms": "Si9–O8", "group": "O(Si)", "length_ang": 1.635, "bond_order": 0.7, "charge": -1.02, "hydrogen_bonds_accepted": 0, "angle_from_the_leaving_atom": 107}, {"atoms": "Si9–O10", "group": "OH", "length_ang": 1.62, "bond_order": 0.79, "charge": -0.9, "hydrogen_bonds_accepted": 0, "angle_from_the_leaving_atom": 112}, {"atoms": "Si9–O11", "group": "OH", "length_ang": 1.625, "bond_order": 0.77, "charge": -0.91, "hydrogen_bonds_accepted": 0, "angle_from_the_leaving_atom": 111}], "highest_filled_eV": -11.429, "lowest_empty_eV": 0.392}, "etchant_with_its_waters": {"molecules": "HF₂⁻ + 3 H₂O", "highest_filled_eV": -11.33, "imaginary_modes_counted_as_real_per_cm": ["52i"]}}, "mechanism": "associative: the centre takes a new group, and the bond breaks afterwards", "lowest_path_found": [{"point": "the reactants' complex", "molecules": "Si₄H₈O₁₂ + HF₂⁻ + 3 H₂O", "free_energy_at_25_C_kJ_per_mol": {"ωB97M-V": -14.2, "PBE0-D3(BJ)": -22.4, "r²SCAN-D4": -27.9, "LC-ωPBE-D3(BJ)": -9.6, "ωB97M-V in C-PCM": -19.4}, "energy_without_thermal_terms_by_ωB97M-V_kJ_per_mol": -102.3, "centre": "Si9", "centre's_charge": 1.95, "centre's_neighbours": [{"atoms": "Si9–O12", "group": "O(Si), which leaves", "length_ang": 1.641, "bond_order": 0.69, "charge": -1.02, "hydrogen_bonds_accepted": 0}, {"atoms": "Si9–O8", "group": "O(Si)", "length_ang": 1.628, "bond_order": 0.7, "charge": -1.02, "hydrogen_bonds_accepted": 0, "angle_from_the_leaving_atom": 108}, {"atoms": "Si9–O10", "group": "OH", "length_ang": 1.622, "bond_order": 0.79, "charge": -0.94, "hydrogen_bonds_accepted": 0, "angle_from_the_leaving_atom": 112}, {"atoms": "Si9–O11", "group": "OH", "length_ang": 1.624, "bond_order": 0.78, "charge": -0.93, "hydrogen_bonds_accepted": 0, "angle_from_the_leaving_atom": 108}]}, {"point": "saddle 1", "what": "Between the two ends of its descents, Si9–F17 forms and H26 moves from F18 to O10.", "unstable_mode_per_cm": "193i", "that_mode_mostly_changes": ["Si9–F17"], "free_energy_at_25_C_kJ_per_mol": {"ωB97M-V": 31.9, "PBE0-D3(BJ)": 32.4, "r²SCAN-D4": 19.9, "LC-ωPBE-D3(BJ)": 42.6, "ωB97M-V in C-PCM": 27.6}, "energy_without_thermal_terms_by_ωB97M-V_kJ_per_mol": -62.2, "centre": "Si9", "centre's_charge": 1.93, "centre's_neighbours": [{"atoms": "Si9–O12", "group": "O(Si), which leaves", "length_ang": 1.625, "bond_order": 0.71, "charge": -1.02, "hydrogen_bonds_accepted": 0}, {"atoms": "Si9–O8", "group": "O(Si)", "length_ang": 1.624, "bond_order": 0.71, "charge": -1.02, "hydrogen_bonds_accepted": 0, "angle_from_the_leaving_atom": 116}, {"atoms": "Si9–O10", "group": "OH", "length_ang": 1.715, "bond_order": 0.58, "charge": -0.82, "hydrogen_bonds_accepted": 1, "angle_from_the_leaving_atom": 95}, {"atoms": "Si9–O11", "group": "OH", "length_ang": 1.638, "bond_order": 0.77, "charge": -0.91, "hydrogen_bonds_accepted": 0, "angle_from_the_leaving_atom": 122}, {"atoms": "Si9–F17", "group": "F", "length_ang": 2.255, "bond_order": 0.2, "charge": -0.66, "hydrogen_bonds_accepted": 2, "angle_from_the_leaving_atom": 83}], "other_changing_bonds": [{"atoms": "O10–H26", "length_ang": 1.353, "bond_order": 0.29}, {"atoms": "F18–H26", "length_ang": 1.04, "bond_order": 0.52}]}, {"point": "intermediate 1", "what": "an adduct", "molecules": "Si₄H₉O₁₂F + F⁻ + 3 H₂O", "free_energy_at_25_C_kJ_per_mol": {"ωB97M-V": 6.6, "PBE0-D3(BJ)": 6.5, "r²SCAN-D4": -6.5, "LC-ωPBE-D3(BJ)": 15.3, "ωB97M-V in C-PCM": 4.2}, "energy_without_thermal_terms_by_ωB97M-V_kJ_per_mol": -92.5, "centre": "Si9", "centre's_charge": 1.93, "centre's_neighbours": [{"atoms": "Si9–O12", "group": "O(Si), which leaves", "length_ang": 1.647, "bond_order": 0.68, "charge": -1.02, "hydrogen_bonds_accepted": 0}, {"atoms": "Si9–O8", "group": "O(Si)", "length_ang": 1.645, "bond_order": 0.68, "charge": -1.02, "hydrogen_bonds_accepted": 0, "angle_from_the_leaving_atom": 118}, {"atoms": "Si9–O10", "group": "OH₂", "length_ang": 1.886, "bond_order": 0.4, "charge": -0.72, "hydrogen_bonds_accepted": 0, "angle_from_the_leaving_atom": 86}, {"atoms": "Si9–O11", "group": "OH", "length_ang": 1.655, "bond_order": 0.74, "charge": -0.91, "hydrogen_bonds_accepted": 0, "angle_from_the_leaving_atom": 123}, {"atoms": "Si9–F17", "group": "F", "length_ang": 1.734, "bond_order": 0.48, "charge": -0.61, "hydrogen_bonds_accepted": 1, "angle_from_the_leaving_atom": 92}]}, {"point": "saddle 2", "what": "Between the two ends of its descents, H26 moves from O10 to F18.", "unstable_mode_per_cm": "86i", "that_mode_mostly_changes": ["O10–H26", "F18–H26"], "free_energy_at_25_C_kJ_per_mol": {"ωB97M-V": 19.5, "PBE0-D3(BJ)": 20.9, "r²SCAN-D4": 8.0, "LC-ωPBE-D3(BJ)": 27.6, "ωB97M-V in C-PCM": 15.3}, "energy_without_thermal_terms_by_ωB97M-V_kJ_per_mol": -71.6, "centre": "Si9", "centre's_charge": 1.92, "centre's_neighbours": [{"atoms": "Si9–O12", "group": "O(Si), which leaves", "length_ang": 1.653, "bond_order": 0.67, "charge": -1.02, "hydrogen_bonds_accepted": 0}, {"atoms": "Si9–O8", "group": "O(Si)", "length_ang": 1.656, "bond_order": 0.66, "charge": -1.02, "hydrogen_bonds_accepted": 0, "angle_from_the_leaving_atom": 118}, {"atoms": "Si9–O10", "group": "OH₂", "length_ang": 1.858, "bond_order": 0.45, "charge": -0.77, "hydrogen_bonds_accepted": 1, "angle_from_the_leaving_atom": 89}, {"atoms": "Si9–O11", "group": "OH", "length_ang": 1.661, "bond_order": 0.74, "charge": -0.9, "hydrogen_bonds_accepted": 0, "angle_from_the_leaving_atom": 121}, {"atoms": "Si9–F17", "group": "F", "length_ang": 1.728, "bond_order": 0.47, "charge": -0.62, "hydrogen_bonds_accepted": 1, "angle_from_the_leaving_atom": 92}], "other_changing_bonds": [{"atoms": "O10–H26", "length_ang": 1.196, "bond_order": 0.43}, {"atoms": "F18–H26", "length_ang": 1.152, "bond_order": 0.39}]}, {"point": "intermediate 2", "what": "an adduct", "molecules": "Si₄H₈O₁₂F⁻ + F⁻ + H₃O⁺ + 2 H₂O", "free_energy_at_25_C_kJ_per_mol": {"ωB97M-V": 17.7, "PBE0-D3(BJ)": 16.6, "r²SCAN-D4": 2.6, "LC-ωPBE-D3(BJ)": 24.6, "ωB97M-V in C-PCM": 18.8}, "energy_without_thermal_terms_by_ωB97M-V_kJ_per_mol": -75.2, "centre": "Si9", "centre's_charge": 1.91, "centre's_neighbours": [{"atoms": "Si9–O12", "group": "O(Si), which leaves", "length_ang": 1.782, "bond_order": 0.49, "charge": -0.99, "hydrogen_bonds_accepted": 1}, {"atoms": "Si9–O8", "group": "O(Si)", "length_ang": 1.66, "bond_order": 0.66, "charge": -1.02, "hydrogen_bonds_accepted": 0, "angle_from_the_leaving_atom": 93}, {"atoms": "Si9–O10", "group": "OH", "length_ang": 1.669, "bond_order": 0.72, "charge": -0.92, "hydrogen_bonds_accepted": 0, "angle_from_the_leaving_atom": 89}, {"atoms": "Si9–O11", "group": "OH", "length_ang": 1.676, "bond_order": 0.7, "charge": -0.9, "hydrogen_bonds_accepted": 0, "angle_from_the_leaving_atom": 89}, {"atoms": "Si9–F17", "group": "F", "length_ang": 1.773, "bond_order": 0.45, "charge": -0.63, "hydrogen_bonds_accepted": 1, "angle_from_the_leaving_atom": 177}]}, {"point": "saddle 3", "what": "Between the two ends of its descents, H31 moves from O20 to O12.", "unstable_mode_per_cm": "408i", "that_mode_mostly_changes": ["O20–H31", "O12–H31"], "free_energy_at_25_C_kJ_per_mol": {"ωB97M-V": 22.4, "PBE0-D3(BJ)": 18.9, "r²SCAN-D4": 4.4, "LC-ωPBE-D3(BJ)": 27.5, "ωB97M-V in C-PCM": 19.4}, "energy_without_thermal_terms_by_ωB97M-V_kJ_per_mol": -67.0, "note": "By ωB97M-V, with the thermal terms, it lies under a neighbouring minimum, and so is no barrier from that side.", "centre": "Si9", "centre's_charge": 1.92, "centre's_neighbours": [{"atoms": "Si9–O12", "group": "OH(Si), which leaves", "length_ang": 1.864, "bond_order": 0.41, "charge": -0.91, "hydrogen_bonds_accepted": 0}, {"atoms": "Si9–O8", "group": "O(Si)", "length_ang": 1.648, "bond_order": 0.67, "charge": -1.02, "hydrogen_bonds_accepted": 0, "angle_from_the_leaving_atom": 91}, {"atoms": "Si9–O10", "group": "OH", "length_ang": 1.66, "bond_order": 0.73, "charge": -0.91, "hydrogen_bonds_accepted": 0, "angle_from_the_leaving_atom": 87}, {"atoms": "Si9–O11", "group": "OH", "length_ang": 1.666, "bond_order": 0.7, "charge": -0.89, "hydrogen_bonds_accepted": 0, "angle_from_the_leaving_atom": 86}, {"atoms": "Si9–F17", "group": "F", "length_ang": 1.736, "bond_order": 0.48, "charge": -0.62, "hydrogen_bonds_accepted": 1, "angle_from_the_leaving_atom": 177}], "other_changing_bonds": [{"atoms": "O12–H31", "length_ang": 1.159, "bond_order": 0.46}, {"atoms": "O20–H31", "length_ang": 1.259, "bond_order": 0.37}]}, {"point": "intermediate 3", "what": "an adduct", "molecules": "Si₄H₉O₁₂F + F⁻ + 3 H₂O", "free_energy_at_25_C_kJ_per_mol": {"ωB97M-V": 23.4, "PBE0-D3(BJ)": 21.6, "r²SCAN-D4": 8.3, "LC-ωPBE-D3(BJ)": 29.9, "ωB97M-V in C-PCM": 18.8}, "energy_without_thermal_terms_by_ωB97M-V_kJ_per_mol": -69.2, "centre": "Si9", "centre's_charge": 1.93, "centre's_neighbours": [{"atoms": "Si9–O12", "group": "OH(Si), which leaves", "length_ang": 1.911, "bond_order": 0.37, "charge": -0.87, "hydrogen_bonds_accepted": 0}, {"atoms": "Si9–O8", "group": "O(Si)", "length_ang": 1.641, "bond_order": 0.68, "charge": -1.02, "hydrogen_bonds_accepted": 0, "angle_from_the_leaving_atom": 90}, {"atoms": "Si9–O10", "group": "OH", "length_ang": 1.656, "bond_order": 0.73, "charge": -0.91, "hydrogen_bonds_accepted": 0, "angle_from_the_leaving_atom": 86}, {"atoms": "Si9–O11", "group": "OH", "length_ang": 1.661, "bond_order": 0.71, "charge": -0.89, "hydrogen_bonds_accepted": 0, "angle_from_the_leaving_atom": 85}, {"atoms": "Si9–F17", "group": "F", "length_ang": 1.72, "bond_order": 0.49, "charge": -0.61, "hydrogen_bonds_accepted": 1, "angle_from_the_leaving_atom": 177}]}, {"point": "saddle 4", "what": "Between the two ends of its descents, Si9–O12 breaks.", "unstable_mode_per_cm": "102i", "that_mode_mostly_changes": ["Si9–O12"], "free_energy_at_25_C_kJ_per_mol": {"ωB97M-V": 17.4, "PBE0-D3(BJ)": 20.7, "r²SCAN-D4": 5.7, "LC-ωPBE-D3(BJ)": 28.4, "ωB97M-V in C-PCM": 17.5}, "energy_without_thermal_terms_by_ωB97M-V_kJ_per_mol": -76.3, "note": "By ωB97M-V, with the thermal terms, it lies under a neighbouring minimum, and so is no barrier from that side.", "centre": "Si9", "centre's_charge": 1.96, "centre's_neighbours": [{"atoms": "Si9–O12", "group": "OH(Si), which leaves", "length_ang": 2.2, "bond_order": 0.23, "charge": -0.88, "hydrogen_bonds_accepted": 0}, {"atoms": "Si9–O8", "group": "O(Si)", "length_ang": 1.626, "bond_order": 0.71, "charge": -1.02, "hydrogen_bonds_accepted": 0, "angle_from_the_leaving_atom": 85}, {"atoms": "Si9–O10", "group": "OH", "length_ang": 1.637, "bond_order": 0.77, "charge": -0.9, "hydrogen_bonds_accepted": 0, "angle_from_the_leaving_atom": 84}, {"atoms": "Si9–O11", "group": "OH", "length_ang": 1.648, "bond_order": 0.72, "charge": -0.89, "hydrogen_bonds_accepted": 1, "angle_from_the_leaving_atom": 81}, {"atoms": "Si9–F17", "group": "F", "length_ang": 1.667, "bond_order": 0.54, "charge": -0.6, "hydrogen_bonds_accepted": 1, "angle_from_the_leaving_atom": 177}]}, {"point": "the products' complex", "molecules": "Si₄H₉O₁₂F + F⁻ + 3 H₂O", "free_energy_at_25_C_kJ_per_mol": {"ωB97M-V": -11.8, "PBE0-D3(BJ)": -20.7, "r²SCAN-D4": -29.7, "LC-ωPBE-D3(BJ)": -5.9, "ωB97M-V in C-PCM": -20.1}, "energy_without_thermal_terms_by_ωB97M-V_kJ_per_mol": -103.2, "centre": "Si9", "centre's_charge": 2.0, "centre's_neighbours": [{"atoms": "Si9–O12", "group": "OH(Si), which leaves", "length_ang": 5.588, "bond_order": 0, "charge": -0.91, "hydrogen_bonds_accepted": 0}, {"atoms": "Si9–O8", "group": "O(Si)", "length_ang": 1.615, "bond_order": 0.73, "charge": -1.02, "hydrogen_bonds_accepted": 0}, {"atoms": "Si9–O10", "group": "OH", "length_ang": 1.621, "bond_order": 0.78, "charge": -0.93, "hydrogen_bonds_accepted": 0}, {"atoms": "Si9–O11", "group": "OH", "length_ang": 1.618, "bond_order": 0.78, "charge": -0.93, "hydrogen_bonds_accepted": 1}, {"atoms": "Si9–F17", "group": "F", "length_ang": 1.607, "bond_order": 0.62, "charge": -0.58, "hydrogen_bonds_accepted": 0}]}], "barrier": {"at_25_C_kJ_per_mol": {"ωB97M-V": 46.1, "PBE0-D3(BJ)": 54.7, "r²SCAN-D4": 47.7, "LC-ωPBE-D3(BJ)": 52.2, "ωB97M-V in C-PCM": 47.0}, "range_over_the_methods_kJ_per_mol": 8.6, "that_range_as_percent_of_ωB97M-V's_barrier": 19, "by_ωB97M-V_it_runs": "from the reactants' complex to saddle 1", "its_parts_by_ωB97M-V_kJ_per_mol": {"energy_in_a_vacuum": -50.7, "the_continuum": 90.7, "zero_point_energy": 2.2, "thermal_enthalpy": -3.0, "minus_T_times_entropy": 6.9}, "the_same_rise_by_the_structures'_B3LYP-D4_kJ_per_mol": 62.5}, "rates": [{"celsius": 25, "barrier_by_ωB97M-V_kJ_per_mol": 46.1, "log10_of_the_rate_per_second_with_1_mol_per_L_of_etchant": {"ωB97M-V": 4.7, "PBE0-D3(BJ)": 3.2, "r²SCAN-D4": 4.4, "LC-ωPBE-D3(BJ)": 3.6, "ωB97M-V in C-PCM": 4.6}, "log10_of_the_dilute_rate_constant_from_the_separate_reactants_by_ωB97M-V_L_per_mol_s": 7.2}, {"celsius": 80, "barrier_by_ωB97M-V_kJ_per_mol": 46.9, "log10_of_the_rate_per_second_with_1_mol_per_L_of_etchant": {"ωB97M-V": 5.9, "PBE0-D3(BJ)": 4.7, "r²SCAN-D4": 5.7, "LC-ωPBE-D3(BJ)": 4.4, "ωB97M-V in C-PCM": 5.8}}], "another_path": {"mechanism": "associative: the centre takes a new group, and the bond breaks afterwards", "points": ["the reactants' complex", {"point": "saddle 5", "what": "Between the two ends of its descents, Si9–F17 forms and H30 moves from O19 to F18.", "unstable_mode_per_cm": "179i", "that_mode_mostly_changes": ["Si9–F17"], "free_energy_at_25_C_kJ_per_mol": {"ωB97M-V": 40.1, "PBE0-D3(BJ)": 38.7, "r²SCAN-D4": 24.5, "LC-ωPBE-D3(BJ)": 47.8, "ωB97M-V in C-PCM": 34.2}, "energy_without_thermal_terms_by_ωB97M-V_kJ_per_mol": -50.1, "centre": "Si9", "centre's_charge": 1.92, "centre's_neighbours": [{"atoms": "Si9–O12", "group": "O(Si), which leaves", "length_ang": 1.635, "bond_order": 0.69, "charge": -1.01, "hydrogen_bonds_accepted": 0}, {"atoms": "Si9–O8", "group": "O(Si)", "length_ang": 1.642, "bond_order": 0.68, "charge": -1.02, "hydrogen_bonds_accepted": 0, "angle_from_the_leaving_atom": 116}, {"atoms": "Si9–O10", "group": "OH", "length_ang": 1.698, "bond_order": 0.63, "charge": -0.89, "hydrogen_bonds_accepted": 1, "angle_from_the_leaving_atom": 96}, {"atoms": "Si9–O11", "group": "OH", "length_ang": 1.646, "bond_order": 0.76, "charge": -0.91, "hydrogen_bonds_accepted": 0, "angle_from_the_leaving_atom": 121}, {"atoms": "Si9–F17", "group": "F", "length_ang": 2.157, "bond_order": 0.23, "charge": -0.64, "hydrogen_bonds_accepted": 2, "angle_from_the_leaving_atom": 84}], "other_changing_bonds": [{"atoms": "F18–H30", "length_ang": 1.077, "bond_order": 0.47}, {"atoms": "O19–H30", "length_ang": 1.289, "bond_order": 0.35}]}, "intermediate 2", "saddle 3", "intermediate 3", "saddle 4", "the products' complex"], "barrier_at_25_C_kJ_per_mol": {"ωB97M-V": 54.3, "PBE0-D3(BJ)": 61.0, "r²SCAN-D4": 52.4, "LC-ωPBE-D3(BJ)": 57.3, "ωB97M-V in C-PCM": 53.6}}, "net_reaction": {"about": "That bond's reaction with the neutral reagent, between separate molecules in the continuum with no explicit water, each at 1 mol/L but for water, which is pure. Against eight measured equilibria, ωB97M-V's net reactions are 28 kJ/mol (109%) too favourable for the four in which HF replaces a borate's OH, and 6 (47%) off on average for the rest. Against the NBS tables (Wagman et al., J. Phys. Chem. Ref. Data 11, Suppl. 2, 1982), ωB97M-V in SMD hydrates a lone HF 14 kJ/mol (43%) too weakly, and a water 4 kJ/mol (16%) too strongly, which by itself makes the side with HF too high.", "smiles": "F + O[Si]1(O)O[Si](O)(O)O[Si](O)(O)O[Si](O)(O)O1 >> O[Si](O)(O)O[Si](O)(O)O[Si](O)(O)O[Si](O)(O)F", "free_energy_at_25_C_kJ_per_mol": {"ωB97M-V": -14.3, "PBE0-D3(BJ)": -16.8, "r²SCAN-D4": -22.0, "LC-ωPBE-D3(BJ)": -10.8, "CCSD(T)": -14.7, "ωB97M-V in C-PCM": -13.0}, "energy_without_thermal_terms_by_ωB97M-V_kJ_per_mol": -54.1}, "other_saddles_or_held_points": {"about": "These are the structures' own B3LYP-D4 energies, with no thermal terms, above the reactants' complex. None is on the paths above.", "list": [{"between": ["the products' complex", "intermediate 2"], "is_a_saddle": true, "energy_kJ_per_mol": 65.9, "changing_bonds_ang": ["Si–O 1.90", "O–H 1.21", "F–H 1.40", "O–H 1.21", "O–H 1.04"]}]}, "starts_in_the_search": 10024, "series": ["Rings of O and Si(OH)₂, in which what changes is the ring's size", "Si(OH)₂–O in the ring Si(OH)₂O(Si(OH)₂O)₃ with each etchant"], "structures_ang": {"the separate cluster": ["O -1.624 3.190 -0.318", "Si -1.200 1.639 -0.131", "O -2.558 0.746 0.064", "O -0.313 1.378 1.206", "Si 0.744 0.370 1.949", "O 0.744 0.595 3.554", "O 2.270 0.676 1.484", "O 0.301 -1.152 1.548", "Si -0.327 -2.067 0.347", "O 0.066 -3.630 0.513", "O -1.952 -2.040 0.380", "O 0.244 -1.449 -1.058", "Si 0.665 -0.096 -1.854", "O 2.193 0.225 -1.349", "O 0.527 -0.235 -3.463", "O -0.345 1.110 -1.422", "H -0.971 3.853 -0.590", "H -3.277 0.826 -0.582", "H -0.074 0.477 4.060", "H 2.463 0.553 0.531", "H 0.997 -3.896 0.552", "H -2.369 -1.156 0.315", "H 2.697 0.932 -1.783", "H 1.099 -0.848 -3.950"], "the reactants' complex": ["O 0.101 2.216 2.997", "Si -0.203 0.706 2.490", "O -0.769 -0.125 3.766", "O -1.288 0.687 1.273", "Si -1.764 0.836 -0.278", "O -2.809 2.072 -0.435", "O -2.559 -0.490 -0.774", "O -0.438 1.079 -1.193", "Si 1.168 1.062 -1.464", "O 1.830 2.472 -1.010", "O 1.499 0.861 -3.041", "O 1.802 -0.203 -0.633", "Si 1.749 -1.005 0.783", "O 0.800 -2.322 0.651", "O 3.221 -1.546 1.219", "O 1.170 0.005 1.925", "F 0.554 3.727 0.904", "F -1.565 4.363 0.228", "O -0.802 -2.440 -1.479", "O -0.915 -2.690 2.866", "O 0.553 -1.611 -3.736", "H 0.314 2.866 2.276", "H -0.886 -1.093 3.578", "H -2.462 2.962 -0.193", "H -1.997 -1.258 -1.051", "H 1.384 2.977 -0.279", "H 1.221 -0.012 -3.412", "H 0.213 -2.405 -0.153", "H 3.897 -0.907 1.494", "H -0.595 4.089 0.532", "H -1.164 -3.323 -1.652", "H -0.326 -2.177 -2.306", "H -0.338 -2.659 2.070", "H -1.802 -2.880 2.522", "H -0.042 -1.586 -4.504", "H 1.247 -2.246 -3.980"], "saddle 1": ["O -2.096 -0.267 3.205", "Si -1.254 -0.468 1.822", "O -1.668 -1.935 1.245", "O -1.611 0.689 0.746", "Si -1.613 1.435 -0.706", "O -2.703 0.724 -1.686", "O -2.056 2.988 -0.554", "O -0.116 1.350 -1.335", "Si 1.385 0.729 -1.304", "O 1.290 -0.462 -2.535", "O 2.569 1.633 -1.983", "O 1.687 -0.329 -0.107", "Si 1.837 -0.485 1.510", "O 2.515 -1.923 1.858", "O 2.787 0.692 2.114", "O 0.337 -0.413 2.162", "F 1.747 2.257 0.314", "F 0.317 -2.598 -2.075", "O 0.646 -3.536 0.637", "O 0.054 4.199 0.571", "O -2.266 -1.975 -1.376", "H -1.851 0.457 3.800", "H -1.971 -1.992 0.299", "H -2.653 -0.262 -1.705", "H -1.353 3.555 -0.128", "H 0.746 -1.675 -2.286", "H 2.797 2.392 -1.421", "H 1.971 -2.669 1.498", "H 2.587 1.519 1.606", "H 0.667 -3.283 -0.306", "H -0.182 -3.125 0.962", "H -0.058 4.360 1.519", "H -1.397 -2.257 -1.738", "H 0.728 3.463 0.505", "H 1.093 -0.161 -3.435", "H -2.911 -2.627 -1.692"], "intermediate 1": ["O -1.995 -0.265 3.279", "Si -1.219 -0.466 1.856", "O -1.665 -1.932 1.306", "O -1.637 0.694 0.800", "Si -1.672 1.331 -0.708", "O -2.797 0.574 -1.609", "O -2.121 2.891 -0.655", "O -0.199 1.144 -1.365", "Si 1.415 0.955 -1.102", "O 1.486 -0.387 -2.425", "O 2.476 1.784 -2.065", "O 1.886 -0.219 -0.047", "Si 1.899 -0.593 1.534", "O 2.400 -2.125 1.732", "O 2.961 0.304 2.392", "O 0.386 -0.393 2.122", "F 1.468 2.173 0.130", "F 0.259 -2.430 -1.959", "O 0.575 -3.589 0.418", "O -0.104 4.392 0.337", "O -2.202 -2.051 -1.311", "H -1.736 0.469 3.855", "H -1.953 -2.011 0.354", "H -2.703 -0.412 -1.623", "H -1.455 3.525 -0.282", "H 0.948 -1.270 -2.224", "H 2.726 2.654 -1.722", "H 1.815 -2.786 1.266", "H 2.889 1.269 2.341", "H -0.219 -3.237 0.865", "H 0.521 -3.192 -0.488", "H -0.218 4.625 1.271", "H -1.271 -2.227 -1.641", "H 0.563 3.674 0.333", "H 1.252 -0.099 -3.321", "H -2.756 -2.774 -1.643"], "saddle 2": ["O -2.833 -0.545 2.585", "Si -1.673 -0.394 1.455", "O -1.651 -1.836 0.689", "O -2.022 0.807 0.408", "Si -1.386 1.839 -0.685", "O -2.525 1.926 -1.861", "O -1.130 3.312 -0.037", "O -0.009 1.250 -1.279", "Si 1.309 0.256 -1.146", "O 0.195 -1.218 -1.342", "O 2.191 -0.187 -2.482", "O 1.716 -0.294 0.359", "Si 1.401 -0.198 1.945", "O 1.959 -1.518 2.713", "O 2.115 1.087 2.648", "O -0.228 -0.062 2.127", "F 2.347 1.628 -0.980", "F 1.163 -3.346 -1.152", "O -1.790 -0.667 -3.157", "O 0.707 -3.599 1.492", "O 1.439 3.237 0.999", "H -2.981 0.169 3.223", "H -1.064 -1.813 -0.100", "H -2.452 2.622 -2.531", "H -0.243 3.428 0.385", "H 0.685 -2.307 -1.290", "H 1.901 -1.003 -2.913", "H 1.589 -2.365 2.344", "H 1.933 1.951 2.208", "H -2.178 0.178 -2.857", "H -2.521 -1.303 -3.116", "H -0.211 -3.277 1.501", "H 1.890 2.836 0.223", "H 0.949 -3.559 0.535", "H -0.475 -1.120 -2.065", "H 1.884 4.085 1.155"], "intermediate 2": ["O -3.483 -0.122 -0.406", "Si -2.358 0.929 0.129", "O -3.107 2.235 0.765", "O -1.474 0.324 1.342", "Si -0.307 -0.628 1.981", "O -0.689 -2.198 1.771", "O -0.248 -0.394 3.593", "O 1.116 -0.248 1.317", "Si 1.959 0.768 0.311", "O 3.349 0.148 -0.372", "O 1.424 2.336 0.054", "O 1.043 0.246 -1.125", "Si -0.086 0.994 -2.028", "O 0.494 2.349 -2.741", "O -0.552 0.029 -3.257", "O -1.387 1.356 -1.105", "F 2.905 1.345 1.695", "F -0.732 -3.150 -0.694", "O -2.348 -1.768 -2.238", "O 1.317 -2.260 -1.463", "O 1.750 1.350 4.155", "H -3.181 -0.768 -1.096", "H -3.744 2.715 0.215", "H -0.750 -2.559 0.852", "H 0.458 0.234 3.897", "H 4.128 0.244 0.194", "H 1.756 2.982 0.693", "H 0.999 2.913 -2.131", "H -1.215 -0.666 -3.021", "H 2.229 1.349 3.295", "H 1.229 -1.236 -1.366", "H -1.797 -2.379 -1.683", "H 0.351 -2.712 -1.123", "H 1.446 -2.455 -2.406", "H -2.892 -2.333 -2.807", "H 2.395 1.030 4.804"], "saddle 3": ["O -3.472 -0.101 -0.408", "Si -2.335 0.926 0.141", "O -3.060 2.243 0.777", "O -1.454 0.303 1.345", "Si -0.297 -0.668 1.975", "O -0.676 -2.228 1.742", "O -0.229 -0.447 3.588", "O 1.127 -0.273 1.309", "Si 1.991 0.753 0.351", "O 3.356 0.133 -0.362", "O 1.403 2.271 -0.001", "O 1.050 0.175 -1.151", "Si -0.093 0.969 -2.052", "O 0.538 2.295 -2.759", "O -0.574 -0.006 -3.257", "O -1.350 1.346 -1.091", "F 2.893 1.362 1.703", "F -0.833 -3.126 -0.655", "O -2.344 -1.766 -2.209", "O 1.318 -2.203 -1.488", "O 1.702 1.365 4.181", "H -3.173 -0.756 -1.092", "H -3.703 2.725 0.237", "H -0.767 -2.579 0.807", "H 0.451 0.207 3.897", "H 4.153 0.225 0.179", "H 1.680 2.972 0.605", "H 1.036 2.861 -2.146", "H -1.240 -0.699 -3.005", "H 2.201 1.382 3.336", "H 1.184 -0.960 -1.345", "H -1.795 -2.370 -1.623", "H 0.443 -2.636 -1.176", "H 1.419 -2.415 -2.429", "H -2.890 -2.340 -2.766", "H 2.340 1.060 4.844"], "intermediate 3": ["O -3.493 -0.050 -0.445", "Si -2.341 0.957 0.108", "O -3.046 2.286 0.740", "O -1.472 0.320 1.313", "Si -0.315 -0.653 1.939", "O -0.689 -2.211 1.701", "O -0.239 -0.434 3.551", "O 1.109 -0.251 1.270", "Si 2.001 0.760 0.335", "O 3.340 0.103 -0.385", "O 1.415 2.260 -0.069", "O 1.041 0.168 -1.208", "Si -0.117 0.964 -2.107", "O 0.527 2.270 -2.832", "O -0.616 -0.026 -3.287", "O -1.343 1.360 -1.121", "F 2.894 1.375 1.670", "F -0.912 -3.119 -0.667", "O -2.388 -1.749 -2.222", "O 1.281 -2.273 -1.616", "O 1.697 1.366 4.166", "H -3.203 -0.718 -1.122", "H -3.700 2.763 0.207", "H -0.802 -2.562 0.765", "H 0.443 0.216 3.863", "H 4.146 0.173 0.146", "H 1.671 2.980 0.525", "H 1.034 2.846 -2.235", "H -1.290 -0.708 -3.022", "H 2.203 1.387 3.328", "H 1.166 -0.873 -1.390", "H -1.842 -2.356 -1.631", "H 0.439 -2.676 -1.232", "H 2.014 -2.631 -1.091", "H -2.939 -2.321 -2.777", "H 2.327 1.056 4.834"], "saddle 4": ["O -2.828 -1.018 -1.232", "Si -2.334 0.332 -0.470", "O -3.605 1.331 -0.257", "O -1.650 -0.049 0.959", "Si -0.568 -0.950 1.788", "O -0.545 -2.470 1.214", "O -0.974 -1.034 3.358", "O 0.891 -0.232 1.649", "Si 1.704 1.129 1.287", "O 3.264 0.964 0.817", "O 0.830 2.458 0.855", "O 1.270 0.601 -0.804", "Si 0.267 1.375 -1.868", "O 0.669 2.953 -1.926", "O 0.451 0.794 -3.367", "O -1.272 1.179 -1.363", "F 2.071 1.601 2.842", "F -0.784 -2.621 -1.382", "O 0.394 0.692 4.925", "O 1.734 -1.883 -1.291", "O -0.577 -1.616 -3.848", "H -2.122 -1.715 -1.333", "H -4.381 1.006 0.224", "H -0.637 -2.597 0.231", "H -0.500 -0.422 3.982", "H 3.408 0.767 -0.119", "H 0.723 3.132 1.543", "H 0.812 3.331 -1.039", "H 0.048 -0.096 -3.583", "H -1.470 -1.566 -4.221", "H 1.492 -0.373 -1.007", "H 0.903 0.244 5.619", "H 0.809 -2.236 -1.366", "H 2.134 -2.013 -2.165", "H 1.066 1.046 4.310", "H -0.690 -2.043 -2.963"], "the products' complex": ["O -3.040 -0.242 -0.986", "Si -1.805 0.385 -0.102", "O -2.393 1.187 1.173", "O -0.794 -0.780 0.374", "Si 0.280 -1.813 1.010", "O 0.686 -2.929 -0.099", "O -0.311 -2.599 2.299", "O 1.587 -0.941 1.472", "Si 2.387 0.462 1.473", "O 3.314 0.669 0.159", "O 1.393 1.723 1.675", "O 0.119 2.841 -3.046", "Si 0.369 2.004 -1.668", "O 1.478 0.808 -1.825", "O 0.943 3.117 -0.630", "O -1.036 1.350 -1.161", "F 3.428 0.381 2.695", "F -0.673 1.463 3.021", "O -0.723 -0.836 4.266", "O 0.689 -1.651 -2.492", "O -1.908 -1.516 -3.225", "H -3.706 -0.785 -0.537", "H -1.757 1.327 1.944", "H 0.736 -2.583 -1.027", "H -0.477 -2.018 3.094", "H 2.800 0.719 -0.686", "H 0.549 1.633 2.254", "H 1.189 -0.109 -2.098", "H 1.131 2.776 0.277", "H -2.404 -1.078 -2.499", "H -0.254 2.386 -3.816", "H -0.687 0.058 3.827", "H -0.257 -1.607 -2.801", "H 1.194 -2.025 -3.231", "H -0.002 -0.831 4.914", "H -2.044 -0.947 -3.998"], "saddle 5": ["O 0.543 1.618 -3.534", "Si 0.124 0.673 -2.272", "O -0.810 -0.571 -2.760", "O -0.699 1.659 -1.278", "Si -1.116 2.001 0.261", "O -2.616 2.623 0.323", "O -0.046 3.136 0.751", "O -1.046 0.652 1.153", "Si -0.070 -0.485 1.826", "O 0.823 0.464 2.915", "O -0.734 -1.500 2.939", "O 1.203 -0.957 0.915", "Si 2.196 -0.748 -0.346", "O 2.550 -2.188 -1.049", "O 3.568 -0.021 0.122", "O 1.443 0.101 -1.511", "F -1.177 -1.814 0.537", "F -4.405 0.752 -0.295", "O -3.010 -1.007 -1.040", "O 3.140 1.634 2.172", "O -0.193 -2.897 -1.651", "H 0.963 1.205 -4.304", "H -0.551 -1.488 -2.440", "H -3.358 2.002 0.126", "H -0.075 3.438 1.671", "H 0.312 0.916 3.601", "H -1.317 -2.156 2.527", "H 3.096 -2.823 -0.562", "H 3.493 0.620 0.886", "H -3.769 -0.048 -0.634", "H -2.341 -1.297 -0.343", "H -2.450 -0.725 -1.795", "H 2.294 1.245 2.518", "H 3.783 1.524 2.889", "H 0.777 -2.934 -1.553", "H -0.525 -2.603 -0.764"]}, "run_times": ["search by a learned potential (OrbMol-v2) plus a model of solvation (36 atoms): 761 s on 32 vCPUs (AMD EPYC).", "convergence of saddles, with the descents to their ends, by B3LYP-D4 in C-PCM water, in PySCF, 6 runs (36 atoms): 790 to 1,748 s each on 16 vCPUs (AMD EPYC, Intel Xeon).", "relaxation of the lowest candidates by B3LYP-D4 in C-PCM water, in PySCF, 8 runs (24 to 36 atoms): 90 to 1,326 s each on 16 vCPUs (AMD EPYC, Intel Xeon).", "vibrations by B3LYP-D4 in C-PCM water, in PySCF, 22 runs (24 to 36 atoms): 601 to 2,429 s each on 32 vCPUs (AMD EPYC, Intel Xeon).", "search by a learned potential (OrbMol-v2) plus a model of solvation, 3 runs (12 to 26 atoms): 333 to 412 s each on 16 vCPUs (AMD EPYC, Intel Xeon).", "relaxation of the lowest candidates by B3LYP-D4 in C-PCM water, in PySCF, 2 runs (2 to 12 atoms): 12 to 105 s each on 4 vCPUs (AMD EPYC).", "vibrations by B3LYP-D4 in C-PCM water, in PySCF, 2 runs (2 to 12 atoms): 7 to 189 s each on 4 vCPUs (AMD EPYC).", "search by a learned potential (OrbMol-v2) plus a model of solvation (2 atoms): 11 s on 4 vCPUs (AMD EPYC).", "def2-TZVPD single points in PySCF, in four functionals in SMD water, and in ωB97M-V also in C-PCM and a vacuum, 10 runs (36 atoms): 1,074 to 1,431 s each on 16 vCPUs (AMD EPYC, Intel Xeon).", "def2-TZVPD single points in PySCF, in four functionals in SMD water, and in ωB97M-V also in C-PCM and a vacuum, 2 runs (24 to 26 atoms): 800 to 920 s each on 8 vCPUs (AMD EPYC).", "def2-TZVPD single points in PySCF, in four functionals in SMD water, and in ωB97M-V also in C-PCM and a vacuum, 2 runs (2 to 12 atoms): 11 to 116 s each on 4 vCPUs (AMD EPYC, Intel Xeon)."]}